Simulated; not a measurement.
{"formula": "NaGaOSe", "space_group": "Pmc2_1", "property": "orbital make-up of the electronic states", "method": {"name": "r²SCAN, with Löwdin's projections of the states", "program": "our DFT code", "known_error": "In our tests on 61 crystals, our DFT code and VASP agreed within 0.05 eV on a centre and 1 point on a share nine times in ten, but another choice of orbitals often changes a share by 10 to 60% of itself, and typically moves a centre by 0.1 eV, or by 0.3 for an early metal's d and 0.7 for a metal's p."}, "notes": ["Our DFT code projects the states on free atoms' orbitals, made orthogonal by Löwdin's method, and our own script averages over energy, so counts and shares are approximate.", "A shell's centre is the mean energy of the middle 80% of its filled states, over all its element's atoms, and its marks are the means around their 10% and 90% points. Its count includes its share of the bonds, so a formally empty shell has one too.", "Energies are from the valence-band top, and states are counted down to −12 eV, or −17 for Ga 4s. A shell may have gaps between its marks, so its centre is a mean and needn't be a level. Weight in a distant band can pull a mark far out, and the centre too.", "The shares of the highest filled and the lowest empty state are means over any states that are degenerate with them. Those within 0.3 eV can differ, since a flatter band nearby can outweigh that state.", "These states are calculated without spin–orbit coupling, which would split Se 4p.", "The remaining notes are on the crystal's structure and ground state.", "The gap in r²SCAN is typically 20 to 30% too narrow, by our tests."], "caution": "Some of these results are doubtful; see the notes after them.", "values": {"filled_shells": {"Ga 4s": {"electrons_per_atom": 0.7, "centre_eV": -5.95, "lower_mark_eV": -11.4, "upper_mark_eV": -3.3}, "Ga 4p": {"electrons_per_atom": 1.2, "centre_eV": -4.09, "lower_mark_eV": -11.6, "upper_mark_eV": -1.2}, "O 2p": {"electrons_per_atom": 5.0, "centre_eV": -2.6, "lower_mark_eV": -5.3, "upper_mark_eV": -0.9}, "Se 4p": {"electrons_per_atom": 4.7, "centre_eV": -1.28, "lower_mark_eV": -3.7, "upper_mark_eV": -0.3}}, "shares_within_0.3_eV_of_the_valence_band_top_percent": {"Se 4p": 79, "O 2p": 16, "Ga 4p": 2, "the rest": 2}, "shares_within_0.3_eV_of_the_conduction_band_bottom_percent": {"Ga 4s": 22, "Se 4p": 13, "O 2p": 3, "Ga 4p": 1, "the rest": 61}, "shares_of_the_highest_filled_state_percent": {"Se 4p": 72, "O 2p": 21, "Ga 4p": 5, "the rest": 2}, "shares_of_the_lowest_empty_state_percent": {"Ga 4s": 22, "Se 4p": 10, "O 2p": 2, "Ga 4p": 1, "the rest": 66}}, "structure": {"cell": {"a": 3.814, "b": 7.358, "c": 5.7}, "sites": [["Na", "2a", 0, 0.2226, 0], ["Ga", "2b", 0.5, 0.3855, 0.4085], ["O", "2b", 0.5, 0.4038, 0.082], ["Se", "2a", 0, 0.1982, 0.5059]], "relaxed_in": "r²SCAN", "starting_structure": "a calculated one from the Open Quantum Materials Database"}, "ground_state": {"method": "r²SCAN", "program": "our DFT code", "energy_above_hull_meV_per_atom": 9, "magnetic_order": "none"}, "notes_on_the_results": {"notes": ["What a shell has below the lowest energy that is counted, as in the 2s bands of N, O and F, is left out, so its count can be short. That limit may run through a band here, so the marks and centres of Ga 4p may depend on it.", "The rest of the states lies in shells that aren't named, such as most elements' outer s, or in no orbital, as between the atoms. At the conduction-band bottom it is so large that the named shells are a poor description. Most metals' empty p shells aren't projected on, so their neighbours' counts and shares take in part of that weight."]}, "run_times": {"this_property": ["Our DFT code, r²SCAN single point with density of states (8 atoms, 140 k-points, 1,200-point k-mesh for the density of states): 16 s on 16 vCPUs (AMD EPYC)."]}}